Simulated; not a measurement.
{"molecule": "Nb(iPr)F4", "what": "The cross section and rate for the ionisation of tetrafluoro(isopropyl)niobium by electrons, with its polarisability, in the gas", "formula": "C3H7F4Nb", "ligands": {"iPr": "isopropyl"}, "about": "Each species is calculated as one molecule in vacuum, in its lowest form found. Molecules are chosen to fill series, and some have never been made.", "series": ["The ions of NbF4X, in the gas"], "method": {"structure": "The lowest form found of the neutral, a singlet, from starts that the learned potential OrbMol-v2 proposed. It was relaxed in ωB97X-D3(BJ), in PySCF.", "cross_section": "The binary-encounter-Bethe (BEB) model of Kim and Rudd (Phys. Rev. A 50, 3954), a formula with no fitted constant, on the binding and kinetic energies of Hartree–Fock orbitals from PySCF 2.15.1. Those are in def2-TZVP. The level with the largest share (100%) of the orbital that ωB97X-D3(BJ)'s ion lacks is moved to ωB97M-V's vertical ionisation energy, as is any that lies above that, and the others keep Hartree–Fock's energies, which are often too deep. The rates depend strongly on those levels, so they're rougher than the peak. It's the total over all the ions that a collision gives, but leaves out excitation followed by autoionisation. Orbitals of like energies are listed together. Atoms beyond Ne have that basis uncontracted, and SBKJC core potentials, after Huo and Kim (Chem. Phys. Lett. 319, 576). Ionisation from those cores is left out.", "on_G₀W₀'s_levels": "The same sum, on ωB97X-D3(BJ)'s orbitals in that basis, with their binding energies from PySCF's G₀W₀ (density-fitted, by analytic continuation), and with no level moved. Each estimates a band of the photoelectron spectrum, without spin–orbit coupling, though beyond about 20 eV a real band often breaks up into satellites. Levels that DFT puts deeper than 40 eV only keep DFT's energies, and are marked so. A level's make-up is Löwdin's, in the free atoms' orbitals.", "dipole_and_polarisability": "ωB97M-V without its VV10 term, in PySCF, with all electrons in x2c-TZVPPall and diffuse functions. The polarisability is the electronic part alone, from the dipole in small static fields."}, "checks_against_measurements": ["On 1 measured peak cross section of a transition metal's compound, BEB on Hartree–Fock's levels is off by 0.30 Å² (2.0%), but that is too few to judge. BEB on G₀W₀'s levels is off by 9.7%.", "The rates, and the cross sections away from the peak, aren't checked.", "On 23 measured first photoelectron bands of transition metals' compounds (mostly closed shells), G₀W₀ is off by a mean of 0.25 eV (2.6%) and at most 0.7 eV, which passes the limit of 5% that was set beforehand. Their deeper levels aren't checked.", "On 16 measured polarisabilities (of hydrides, halides, three metallocenes and OsO4), ωB97M-V is off by a mean of 0.31 Å³ (3.6%), which passes the limit of 6% that was set beforehand, as do its trends. It had no case like this one, so this counts as unchecked."], "vertical_ionisation_energy_eV": {"ωB97M-V": 10.23, "PBE0-D3(BJ)": 10.08, "r²SCAN-D4": 9.83, "B2GP-PLYP-D3(BJ)": 10.21}, "Hartree–Fock_orbitals_[binding_eV,kinetic_eV,electrons]": [[11.5, 40.8, 2, "moved to the ionisation energy"], [14.0, 32.9, 4], [15.3, 29.7, 2], [16.0, 30.8, 2], [16.7, 47.0, 2], [17.0, 54.5, 2], [17.1, 85.9, 4], [17.4, 82.0, 2], [17.8, 65.7, 4], [18.0, 81.0, 4], [18.8, 67.6, 2], [19.1, 77.2, 4], [19.4, 71.8, 2], [20.1, 78.5, 2], [22.3, 34.5, 2], [26.2, 34.9, 2], [29.5, 35.2, 2], [41.4, 105.7, 4], [42.7, 104.6, 4], [51.0, 48.3, 6], [80.1, 31.3, 2], [306.3, 435.9, 6], [715.5, 1013.4, 8]], "BEB_cross_section_Å²": {"12 eV": 0.194, "15 eV": 0.623, "20 eV": 2.58, "30 eV": 7.21, "50 eV": 11.9, "70 eV": 13.7, "100 eV": 14.2, "200 eV": 12.5, "500 eV": 7.92, "1000 eV": 4.97}, "its_peak": {"eV": 99, "Å²": 14.2}, "BEB_rate_coefficient_for_Maxwellian_electrons_m³_per_s": {"kT = 2 eV": {"value": 1.2e-16, "with_the_methods'_highest_and_lowest_ionisation_energies": [1.2e-16, 1.4e-16]}, "kT = 3 eV": {"value": 1.2e-15, "with_the_methods'_highest_and_lowest_ionisation_energies": [1.2e-15, 1.3e-15]}, "kT = 5 eV": {"value": 1e-14, "with_the_methods'_highest_and_lowest_ionisation_energies": [1e-14, 1.1e-14]}, "kT = 10 eV": {"value": 6.9e-14, "with_the_methods'_highest_and_lowest_ionisation_energies": [6.9e-14, 7.1e-14]}}, "on_G₀W₀'s_levels": {"G₀W₀_levels_[binding_eV,kinetic_eV,electrons,make-up]": [[10.4, 42.8, 2, "50% C 2p, 21% Nb 4d"], [13.0, 34.8, 4, "64% C 2p, 31% H 1s"], [14.2, 44.9, 2, "43% C 2p, 28% H 1s"], [14.6, 85.3, 4, "91% F 2p"], [14.7, 60.2, 2, "53% F 2p, 32% C 2p"], [14.7, 71.2, 2, "73% F 2p"], [14.9, 78.6, 2, "88% F 2p"], [15.0, 61.9, 2, "57% F 2p, 30% C 2p"], [15.5, 80.8, 4, "92% F 2p"], [15.8, 42.9, 2, "46% C 2p, 29% F 2p"], [15.8, 52.5, 2, "45% F 2p, 34% C 2p"], [16.5, 75.9, 4, "78% F 2p"], [16.7, 53.9, 2, "48% F 2p, 24% C 2p"], [16.8, 62.2, 2, "64% F 2p"], [17.3, 78.5, 2, "78% F 2p"], [19.8, 35.1, 2, "32% C 2s, 31% H 1s"], [23.0, 35.8, 2, "49% C 2s, 33% H 1s"], [25.4, 36.0, 2, "63% C 2s, 23% H 1s"], [35.4, 109.1, 4, "90% F 2s"], [36.2, 106.2, 4, "86% F 2s"], [45.2, 46.5, 6, "92% Nb 4p", "DFT's"], [70.1, 31.2, 2, "96% Nb 4s", "DFT's"], [280.1, 435.5, 6, "99% C 1s", "DFT's"], [673.9, 1012.9, 8, "100% F 1s", "DFT's"]], "BEB_cross_section_Å²": {"12 eV": 0.16, "15 eV": 0.817, "20 eV": 3.97, "30 eV": 9.4, "50 eV": 14.6, "70 eV": 16.4, "100 eV": 16.9, "200 eV": 14.6, "500 eV": 9.17, "1000 eV": 5.72}, "its_peak": {"eV": 94, "Å²": 16.9}, "BEB_rate_coefficient_for_Maxwellian_electrons_m³_per_s": {"kT = 2 eV": 1.5e-16, "kT = 3 eV": 1.6e-15, "kT = 5 eV": 1.4e-14, "kT = 10 eV": 9e-14}, "agreement": "Its first level, at 10.42 eV, is 2% above ωB97M-V's vertical ionisation energy. Its peak is 19% above that on Hartree–Fock's levels, and its rate at kT = 3 eV is 38% above theirs."}, "in_ωB97M-V": {"dipole_moment_D": 2.5, "mean_polarisability_Å³": 12.0}, "atoms_in_ωB97X-D3(BJ)_Å": "Nb 0.000 0.000 0.000; C -2.679 0.000 -1.555; C -1.284 -0.620 -1.572; C -0.467 -0.276 -2.826; H -3.294 -0.433 -2.362; H -2.635 1.089 -1.704; H -3.204 -0.191 -0.605; H -1.350 -1.716 -1.461; H -0.330 0.813 -2.932; H -0.993 -0.628 -3.729; H 0.527 -0.754 -2.826; F -0.736 1.712 -0.232; F -0.677 -0.158 1.712; F 0.662 -1.759 -0.003; F 1.671 0.645 -0.485", "run_times": ["ωB97X-D3(BJ) relaxations of a neutral species, with its vibrations, and its single points in four functionals and with spin–orbit coupling, and its ions at that structure, its Hartree–Fock orbitals and its dipole in small fields, in PySCF (15 atoms): 878 s on 8 vCPUs (Intel Xeon).", "ωB97X-D3(BJ) single points of a neutral and its cation, with the neutral's Hartree–Fock orbitals and G0W0 levels, in PySCF (15 atoms): 112 s on 8 vCPUs (AMD EPYC)."]}